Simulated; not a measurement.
{"material": "BeO with Zn on 25% of the cation sites, stress-free", "wanted": "its permittivity, stiffness and piezoelectric constants", "series": ["BeO with n Zn on cation sites, in a cell of 48 formula units, stress-free: the number n changes"], "method": "Plane-wave PAW DFT in our DFT code, at 0 K, in a neutral periodic cell of 48 formula units, Be36Zn12O48, with a smooth cutoff centred at 570 eV (510 in HSE06). Structures were searched with the learned potential PET-MAD, and relaxed on the forces of r²SCAN+rVV10. The cations are in one fixed quasi-random arrangement. The cell's a and c are relaxed, and it keeps its hexagonal shape. Values in r²SCAN, PBEsol, LDA and HSE06 are each relaxed again in that functional, on its own lattice. Gaps are between the last filled and the first empty level on four k-points that include Γ, after a search for lower electronic states. Optical permittivities and Born charges are by perturbation theory, on k-points that our DFT code refines. The ions' harmonic response, the stiffness and the Berry phases are by finite differences on the k-point (¼, ¼, ¼), and in HSE06 on those four points.", "definitions": "Permittivities are relative and at fixed strain, stiffnesses are at fixed field, and piezoelectric constants are the proper ones. All are those of one domain, with no part from moving walls, hopping defects or a change of phase. Axis 3 is c, from a cation to the anion that it bonds along c, and the tensors are averaged about it. d33f = e33/C33 and e31f = e31 − e33·C13/C33 are a clamped film's, kt² = e33²/(e33² + ε₀·ε33·C33), and the sound speed is the longitudinal one at open circuit. The effective polar frequency is that at which one vibration with all the Born charges' strength would give the ions' part of the permittivity. The shifts are means along axis 3, for a field or a strain along it, and linearity is tested only there. Coordinations are Hoppe's effective ones.", "known_errors": ["Mean errors of r²SCAN+rVV10 against measurements at room temperature, with marks that were set beforehand: undoped wurtzites' stiffness, 5% on 15 values (mark 10%); undoped wurtzites' piezoelectric constants, 17% on 6 values (mark 20%); undoped wurtzites' static permittivity, 8% on 5 values (mark 15%); d33 in wurtzite alloys other than AlScN, 57% on 4 values (mark 30%), which misses; their gain in d33, 37% on 6 changes with doping (mark 50%); wurtzites' optical permittivity, 12% on 11 values (mark 10%) and 37% on 5 changes with doping (mark 50%), which misses.", "Most alloys' measured values are films' or resonators', and laboratories differ by up to about half, so that error may not all be the method's. Strained films, GaN's piezoelectric constants and hosts other than AlN, GaN and ZnO weren't checked against measurements.", "Against denser k-meshes, in three alloys, the semilocal permittivities, stiffnesses and e33 moved by 0.2% at most, and the shears' e by under 2%.", "In 8 polar cells VASP, along our DFT code's patterns of shifts, differed on average by 12.6% in the ions' part of ε33, 1.2% in e33 and 0.3% in C33.", "In 12 nitride alloys, the standard deviation between two or three quasi-random arrangements was 0 to 8% in e33, 1 to 12% in d33f and 0 to 5% in ε33."], "phases": {"wurtzite": {"static_permittivity_33": {"r²SCAN+rVV10": 8.58, "r²SCAN": 8.71, "PBEsol": 8.9, "LDA": 8.41, "HSE06": 8.68}, "static_permittivity_11": {"r²SCAN+rVV10": 7.72, "r²SCAN": 7.82, "PBEsol": 8.0, "LDA": 7.61, "HSE06": 7.79}, "optical_permittivity_33": {"r²SCAN+rVV10": 3.31, "r²SCAN": 3.3, "PBEsol": 3.56, "LDA": 3.51, "HSE06": 3.22}, "optical_permittivity_11": {"r²SCAN+rVV10": 3.24, "r²SCAN": 3.23, "PBEsol": 3.47, "LDA": 3.43, "HSE06": 3.16}, "e33_C_per_m2": {"r²SCAN+rVV10": 0.61, "r²SCAN": 0.55, "PBEsol": 0.62, "LDA": 0.71, "HSE06": 0.52}, "e31_C_per_m2": {"r²SCAN+rVV10": -0.35, "r²SCAN": -0.32, "PBEsol": -0.36, "LDA": -0.4, "HSE06": -0.3}, "e15_C_per_m2": {"r²SCAN+rVV10": -0.19, "r²SCAN": -0.16, "PBEsol": -0.2, "LDA": -0.24, "HSE06": -0.15}, "d33_pm_per_V": {"r²SCAN+rVV10": 2.3, "r²SCAN": 2.1, "PBEsol": 2.5, "LDA": 2.7, "HSE06": 2.0}, "d31_pm_per_V": {"r²SCAN+rVV10": -1.3, "r²SCAN": -1.1, "PBEsol": -1.4, "LDA": -1.4, "HSE06": -1.1}, "d15_pm_per_V": {"r²SCAN+rVV10": -1.9, "r²SCAN": -1.6, "PBEsol": -2.1, "LDA": -2.4, "HSE06": -1.4}, "d33f_pm_per_V": {"r²SCAN+rVV10": 1.61, "r²SCAN": 1.46, "PBEsol": 1.7, "LDA": 1.8, "HSE06": 1.39}, "e31f_C_per_m2": {"r²SCAN+rVV10": -0.53, "r²SCAN": -0.48, "PBEsol": -0.54, "LDA": -0.61, "HSE06": -0.45}, "thickness_coupling_kt2_percent": {"r²SCAN+rVV10": 1.3, "r²SCAN": 1.0, "PBEsol": 1.3, "LDA": 1.7, "HSE06": 0.9}, "C33_GPa": {"r²SCAN+rVV10": 381, "r²SCAN": 376, "PBEsol": 364, "LDA": 392, "HSE06": 374}, "C11_GPa": {"r²SCAN+rVV10": 355, "r²SCAN": 352, "PBEsol": 337, "LDA": 361, "HSE06": 352}, "C12_GPa": {"r²SCAN+rVV10": 134, "r²SCAN": 131, "PBEsol": 128, "LDA": 139, "HSE06": 129}, "C13_GPa": {"r²SCAN+rVV10": 112, "r²SCAN": 110, "PBEsol": 108, "LDA": 117, "HSE06": 110}, "C44_GPa": {"r²SCAN+rVV10": 101, "r²SCAN": 102, "PBEsol": 95, "LDA": 100, "HSE06": 103}, "sound_speed_along_c_km_per_s": {"r²SCAN+rVV10": 9.69, "r²SCAN": 9.64, "PBEsol": 9.5, "LDA": 9.72, "HSE06": 9.59}, "gap_eV": {"r²SCAN+rVV10": 4.6, "r²SCAN": 4.62, "PBEsol": 3.92, "LDA": 4.13, "HSE06": 5.94}, "lattice_constants_A": {"r²SCAN+rVV10": [2.825, 4.573], "r²SCAN": [2.83, 4.581], "PBEsol": [2.828, 4.583], "LDA": [2.798, 4.537], "HSE06": [2.829, 4.572]}, "what_explains_them_in_r²SCAN+rVV10": {"c_over_a": 1.619, "mean_u": 0.3786, "least_and_most_buckling_of_a_column_A": [0.33, 0.67], "volume_per_cation_site_A3": 15.8, "density_g_per_cm3": 4.11, "by_element": {"Be": {"coordination": 3.9, "bond_A": 1.665, "bader_charge_e": 1.76, "born_charge_11_33_e": [1.87, 1.91], "shift_against_O_pm_per_MV_per_cm": 0.22, "shift_against_O_pm_per_percent_of_strain": 0.22}, "Zn": {"coordination": 4.0, "bond_A": 1.924, "bader_charge_e": 1.29, "born_charge_11_33_e": [1.92, 2.06], "shift_against_O_pm_per_MV_per_cm": 0.29, "shift_against_O_pm_per_percent_of_strain": 1.67}, "O": {"coordination": 3.5, "bond_A": 1.69, "bader_charge_e": -1.64, "born_charge_11_33_e": [-1.88, -1.94]}}, "largest_shear_stress_that_the_held_shape_leaves_GPa": 1.5, "effective_polar_frequency_11_33_per_cm": [605, 573], "ions'_part_of_the_permittivity_33": {"linear": 5.27, "between fields of ±1 MV/cm": 5.27}, "with_the_ions_clamped": {"e33_C_per_m2": -0.59, "C33_GPa": 457}, "ions'_part_of_e33_C_per_m2": {"linear": 1.21, "between strains of ±0.5%": 1.21}}}}, "changes": {"from": "BeO, stress-free", "the wurtzite phase's static permittivity along c": {"r²SCAN+rVV10": 1.15, "r²SCAN": 1.21, "PBEsol": 1.24, "LDA": 1.1, "HSE06": 1.23, "methods_agree_on_the_sign": "yes"}, "the wurtzite phase's e33, in C/m²": {"r²SCAN+rVV10": 0.33, "r²SCAN": 0.32, "PBEsol": 0.25, "LDA": 0.26, "HSE06": 0.27, "methods_agree_on_the_sign": "yes"}, "the wurtzite phase's d33 with its plane clamped, in pm/V": {"r²SCAN+rVV10": 1.05, "r²SCAN": 0.99, "PBEsol": 0.92, "LDA": 0.91, "HSE06": 0.88, "methods_agree_on_the_sign": "yes"}, "the wurtzite phase's thickness coupling kt², in %": {"r²SCAN+rVV10": 1.1, "r²SCAN": 0.8, "PBEsol": 0.9, "LDA": 1.1, "HSE06": 0.7, "methods_agree_on_the_sign": "yes"}, "the wurtzite phase's C33, in GPa": {"r²SCAN+rVV10": -125, "r²SCAN": -125, "PBEsol": -111, "LDA": -114, "HSE06": -128, "methods_agree_on_the_sign": "yes"}}, "r²SCAN+rVV10_structure_of_the_wurtzite_phase": {"cell_A": [[8.474, 0.0, 0.0], [0.0, 9.784, 0.0], [0.0, 0.0, 9.145]], "fractional_positions": {"Be": "0.9974 0.0044 0.9922; 0.1536 0.2551 0.0030; 0.9961 0.1615 0.2455; 0.1597 0.4124 0.2446; 0.9907 0.0022 0.4998; 0.1476 0.2564 0.4945; 0.9912 0.1695 0.7454; 0.1488 0.4149 0.7527; 0.9974 0.4998 0.9936; 0.0024 0.6745 0.2529; 0.1533 0.9225 0.2619; 0.9924 0.4998 0.5036; 0.1515 0.7570 0.5040; 0.9882 0.6651 0.7443; 0.1531 0.9180 0.7452; 0.3271 0.1748 0.2632; 0.5044 0.4060 0.2549; 0.5132 0.2496 0.4921; 0.3329 0.4943 0.0073; 0.5081 0.7469 0.9974; 0.5096 0.9221 0.2618; 0.5136 0.7537 0.5102; 0.5083 0.9093 0.7456; 0.8372 0.2489 0.9905; 0.6728 0.1595 0.2613; 0.6783 0.9957 0.5007; 0.8345 0.2488 0.5039; 0.6785 0.1616 0.7369; 0.8378 0.4184 0.7492; 0.6656 0.5037 0.9974; 0.8383 0.7478 0.9918; 0.8418 0.9188 0.2527; 0.6788 0.5015 0.5090; 0.8352 0.7502 0.5049; 0.6798 0.6712 0.7502; 0.8397 0.9153 0.7443", "Zn": "0.1541 0.7499 0.0001; 0.3327 0.9961 0.0141; 0.5083 0.2513 0.0104; 0.3341 0.0001 0.4905; 0.3231 0.1648 0.7407; 0.5057 0.4126 0.7453; 0.3380 0.6666 0.2512; 0.3274 0.4958 0.4890; 0.3300 0.6732 0.7503; 0.6740 0.9958 0.0013; 0.8413 0.4124 0.2484; 0.6725 0.6703 0.2501", "O": "0.0004 0.0031 0.1849; 0.1562 0.2494 0.1890; 0.9934 0.1646 0.4333; 0.1344 0.4115 0.4246; 0.9957 0.0072 0.6825; 0.1363 0.2596 0.6771; 0.9965 0.1694 0.9336; 0.1591 0.4174 0.9402; 0.0196 0.5168 0.1763; 0.1508 0.7670 0.2087; 0.9943 0.6636 0.4393; 0.1372 0.9134 0.4389; 0.9961 0.5020 0.6880; 0.1364 0.7592 0.6855; 0.9782 0.6519 0.9238; 0.1459 0.9301 0.9220; 0.3309 0.0060 0.2276; 0.5035 0.2406 0.2188; 0.3260 0.1958 0.4416; 0.5276 0.4127 0.4376; 0.3327 0.9707 0.6995; 0.5223 0.2319 0.6679; 0.3101 0.1820 0.9492; 0.4997 0.4367 0.9503; 0.3336 0.4737 0.1949; 0.5033 0.7801 0.1735; 0.3341 0.6947 0.4648; 0.5283 0.9073 0.4387; 0.3046 0.4847 0.6963; 0.5266 0.7533 0.6868; 0.3490 0.6554 0.9647; 0.5002 0.8958 0.9211; 0.6717 0.0000 0.2106; 0.8304 0.2275 0.1769; 0.6761 0.1621 0.4408; 0.8334 0.4149 0.4587; 0.6746 0.9964 0.6865; 0.8337 0.2514 0.6851; 0.6865 0.1744 0.9151; 0.8327 0.4147 0.9396; 0.6475 0.4888 0.1753; 0.8549 0.7627 0.1775; 0.6715 0.6639 0.4583; 0.8362 0.9133 0.4390; 0.6902 0.5118 0.6891; 0.8353 0.7535 0.6860; 0.6723 0.6678 0.9404; 0.8549 0.9049 0.9255"}}, "run_times": ["one phase's search with PET-MAD, and its r²SCAN+rVV10 relaxations in our DFT code, 2 runs (96 atoms): 124 to 163 s each on 8 vCPUs (AMD EPYC, Intel Xeon).", "r²SCAN+rVV10 relaxations and responses to fields and strains, for 1 phase, in our DFT code (96 atoms): 511 s on 16 vCPUs (Intel Xeon).", "the phases relaxed again in r²SCAN, in our DFT code, with steps from PET-MAD (96 atoms): 43 s on 8 vCPUs (Intel Xeon).", "r²SCAN relaxations and responses to fields and strains, for 1 phase, in our DFT code (96 atoms): 386 s on 16 vCPUs (Intel Xeon 6975P-C).", "the phases relaxed again in PBEsol, in our DFT code, with steps from PET-MAD (96 atoms): 48 s on 8 vCPUs (Intel Xeon).", "PBEsol relaxations and responses to fields and strains, for 1 phase, in our DFT code (96 atoms): 239 s on 16 vCPUs (AMD EPYC).", "the phases relaxed again in LDA, in our DFT code, with steps from PET-MAD (96 atoms): 35 s on 8 vCPUs (Intel Xeon).", "LDA relaxations and responses to fields and strains, for 1 phase, in our DFT code (96 atoms): 230 s on 16 vCPUs (AMD EPYC).", "HSE06 relaxations and responses to fields and strains, for 1 phase, in our DFT code (96 atoms): 92 s on one H100."]}